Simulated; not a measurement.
{"formula": "Ho3GaS6", "space_group": "Cmc2_1", "property": "large polarons", "method": {"name": "r²SCAN, by Fröhlich's model and Feynman's solution of it, from the band masses, the Born charges and the vibrations at Γ", "program": "our DFT code", "known_error": "In our tests on six simple semiconductors and halides, the electrons' coupling lay within 20% of the value that follows from measurements in five (listed by Devreese, arXiv:cond-mat/0004497) and was half of it in CuCl (whose measured phonon we took from memory), and holes, edges of d or f bands and compounds of Pb, Bi or Po weren't tested; none of those tests used our PAW files with 4f in the core."}, "notes": ["With 4f held in the core, the band edges are those of the other electrons, and the real crystal may have a 4f level between them.", "Masses are in electron masses, at the polar phonons' energy from each band edge, and α is the Fröhlich coupling. The model leaves out short-range forces, which can trap a carrier whatever its α.", "Here k is in the reciprocal vectors of the cell that is given.", "The remaining notes are on the crystal's structure and ground state.", "Ho is calculated as trivalent, with its 4f electrons held in the core, so their moment and levels are left out. Its PAW file is pslibrary's, regenerated with an added f projector that was set by agreement with VASP.", "The gap in r²SCAN is usually too narrow, but the 4f levels that are left out, above all Pr's and Tb's, can really lie inside a wide gap, and make the real one narrower still."], "caution": "Some of these results are doubtful; see the notes after them.", "values": {"electron_frohlich_coupling": null, "electron_polaron_binding_meV": null, "electron_polaron_mass_m_e": null, "hole_frohlich_coupling": 1.54, "hole_polaron_binding_meV": 56, "hole_polaron_mass_m_e": 0.93, "mean_longitudinal_polar_phonon_meV": 36}, "structure": {"cell": {"a": 10.622, "b": 13.193, "c": 6.415}, "sites": [["Ho", "4a", 0, 0.0978, 0], ["Ho", "8b", 0.1848, 0.4006, 0.0896], ["Ga", "4a", 0, 0.299, 0.626], ["S", "4a", 0, 0.2826, 0.275], ["S", "4a", 0, 0.4595, 0.7714], ["S", "8b", 0.1627, 0.0307, 0.2936], ["S", "8b", 0.1656, 0.2325, 0.8054]], "relaxed_in": "r²SCAN", "starting_structure": "a calculated one from the Materials Project"}, "ground_state": {"method": "r²SCAN", "program": "our DFT code", "energy_above_hull_meV_per_atom": 0, "magnetic_order_without_4f_moments": "none"}, "notes_on_the_results": {"notes": ["ε∞ is 6.02 and ε₀ is 12.8, and 1/ε∞ − 1/ε₀, as a mean over directions, is 0.0880. The longitudinal polar modes that screen most lie between 27 and 47 meV.", "Electrons, at the zone-boundary point k = (0, 1, 0): the conductivity mass is 0.63, and α uses ⟨√m⟩² = 0.81. Summed over the polar modes, α is 1.55, and with a mean phonon of 36 meV the length √(ħ/2mω) is 11.5 Å. The polaron is bound by 56.8 meV, and its mass is 0.93. With the band's anisotropy, the coupling is taken to add to the polaron's mass as α = 2.06 would in a round band. By direction and band, the masses run from about 0.28 to 2.5 or more, so one mass stands for them only roughly. None of these numbers for the electrons counts as a value, since in r²SCAN another valley at a point near k = (0.13, 0, 0.38), or a flat stretch of the band, lies within 0.05 eV of their edge, and the model leaves that out.", "Holes, at Γ: the conductivity mass is 0.62, and α uses ⟨√m⟩² = 0.78. Summed over the polar modes, α is 1.54, and with a mean phonon of 36 meV the length √(ħ/2mω) is 11.7 Å. The polaron is bound by 56.3 meV, and its mass is 0.93. With the band's anisotropy, the coupling is taken to add to the polaron's mass as α = 2.08 would in a round band. By direction and band, the masses run from about 0.32 to 4.8 or more, so one mass stands for them only roughly. At 0.48 Å⁻¹ from this edge the band is still within 0.03 eV of it, where even the heaviest fitted mass would put it 0.18 eV away. So the band is flatter along that way than the model takes it to be, or has another valley there, and these carriers' values are rough."]}, "run_times": {"this_property": ["Our DFT code, r²SCAN DFPT Γ-point phonons, permittivity and Born charges with their ground state (20 atoms, 48 k-points, 288-point k-mesh for the field's response in a reduced basis): 16 min on 16 vCPUs (AMD EPYC).", "Our DFT code, r²SCAN single point with band energies, 2 runs (20 atoms, 24 k-points, bands at 56 k-points): 37 to 51 s each on 16 vCPUs (Intel Xeon).", "Our DFT code, r²SCAN single point with band energies, 2 runs (20 atoms, 24 k-points, bands at 10 k-points): 33 to 42 s each on 4 vCPUs (Intel Xeon).", "Together these used 4.8 vCPU-hours."]}}